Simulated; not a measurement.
{"formula": "NiIrZnSn", "space_group": "F-43m", "property": "Mössbauer parameters", "of": {"nucleus": "193Ir"}, "method": {"name": "r²SCAN", "program": "dft", "known_error": "In our tests its isomer shifts missed 7 measured ones by 0.12 mm/s on average, of a range of 2.5, but none was in an alloy."}, "notes": ["The parameters are for atoms at rest. They are calculated with harder PAW data than usual. Velocities are for the γ ray of 73 keV.", "The hyperfine field rests on the calculated magnetic order, leaves out its orbital and dipolar parts, which can be as large, and isn't given as a value. It has hardly been tested at this nucleus, and may be several times off.", "The isomer shift is against Ir metal, from the density at the nucleus by a straight line that is fitted to the measured shifts of 7 sites. So few sites make the known error itself unsure, and five of them are complex ions, which we calculated in salts of our own choice.", "The values leave out spin–orbit coupling."], "caution": "Some of these results are doubtful; see the notes after them.", "structure": {"cell": {"a": 6.155}, "sites": [["Ni", "4a", 0, 0, 0], ["Ir", "4b", 0.5, 0.5, 0.5], ["Zn", "4c", 0.25, 0.25, 0.25], ["Sn", "4d", 0.75, 0.75, 0.75]], "relaxed_in": "r²SCAN", "starting_structure": "a calculated one from the Alexandria database"}, "values": {"sites": {"Ir": {"isomer_shift_mm_per_s": -0.45, "quadrupole_splitting_mm_per_s": 0, "contact_hyperfine_field_T": null}}}, "ground_state": {"method": "r²SCAN", "program": "dft", "energy_above_hull_meV_per_atom": 119, "magnetic_order": "ferromagnetic", "kind_of_order_is_decided_in_this_method": false}, "notes_on_the_results": {"notes": ["The run for the nuclei lost most of the crystal's weak moments, so its values aren't those of the magnetic state.", "At Ir the calculation gives a contact hyperfine field of zero.", "By Löwdin's projections, Ir's d orbitals hold 8.44 electrons. These counts move charge from anions to cations, so they compare only between sites with like neighbours, and to about 0.03 electron.", "The remaining notes are on the crystal's structure and ground state.", "The magnetic order is undecided, since the lowest states are too close to rank with confidence. DFT often gives a metal weak moments that the real one lacks, so this one's may not be real."]}, "run_times": {"this_property": ["r²SCAN single point with electric field gradients (4 atoms, 26×26×26 k-mesh, spin-polarised, 800 eV cutoff): 4.2 min on 16 vCPUs (Intel Xeon).", "r²SCAN single point with electric field gradients (4 atoms, 19×19×19 k-mesh, spin-polarised, 800 eV cutoff): 7.0 min on 4 vCPUs (Intel Xeon).", "r²SCAN single point (4 atoms, 15×15×15 k-mesh, spin-polarised): 97 s on 4 vCPUs (Intel Xeon).", "Together these used 1.7 vCPU-hours."]}}